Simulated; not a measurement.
{"formula": "BaSi2", "space_group": "P4_332", "property": "Seebeck coefficient against doping and temperature", "of": {"carriers": "electrons"}, "method": {"name": "Boltzmann equation at a constant relaxation time, on r²SCAN's bands with spin–orbit coupling", "program": "The DFT code and BoltzTraP2 26.3.1", "known_error": "In our tests on 18 doped crystals with gaps under 1 eV in r²SCAN, it missed 76 measured coefficients by 24 μV/K in the median, and nine in ten by under 100."}, "notes": ["BoltzTraP2 interpolated the bands from 144 k-points that symmetry leaves distinct, and misses further points near the edges by about 2 meV.", "The undoped values hang on the gap, and the coefficient above all on the assumption that electrons and holes have the same relaxation time.", "Each mass is that of one parabolic band with as many electrons and the same conductivity or Seebeck coefficient. Those are of the electrons alone, and count the undoped crystal's own among them.", "While one sign of carrier conducts, the coefficient depends on how the relaxation time changes with energy, and not on its length. The second set of values has scattering in proportion to the density of states, which in doped crystals missed measurements by more, nearly always falling short, and sometimes had the wrong sign.", "Doping only moves the Fermi level in the static crystal's bands, which is crude at 10²¹ per cm³. Phonon drag and polarons are left out, and whether the crystal can be so doped or so heated isn't calculated.", "The remaining notes are on the crystal's structure and ground state.", "A real form can lie above another if it is made at high pressure or temperature. DFT can also misrank two forms, as r²SCAN puts rutile above anatase, and hcp Co above bcc."], "caution": "Some of these results are doubtful; see the notes after them.", "values": {"net_doping_per_cm3": [1e+18, 1e+19, 1e+20, 1e+21], "seebeck_coefficient_microvolt_per_K": {"300 K": [71, -350, -220, -77], "600 K": [130, 98, -179, -145], "900 K": [101, 95, 13, -167]}, "seebeck_coefficient_with_scattering_by_density_of_states_microvolt_per_K": {"300 K": [301, -70, -148, -26], "600 K": [185, 189, 101, -86], "900 K": [150, 151, 153, -58]}, "conductivity_over_relaxation_time_1e18_per_ohm_m_s": {"300 K": [0.18, 0.38, 3.3, 22], "600 K": [2.9, 2.7, 3.1, 19], "900 K": [8.2, 8.0, 7.1, 18]}, "undoped_seebeck_coefficient_microvolt_per_K": {"300 K": 188, "600 K": 133, "900 K": 102}, "undoped_seebeck_coefficient_with_scattering_by_density_of_states_microvolt_per_K": {"300 K": 305, "600 K": 184, "900 K": 150}, "undoped_conductivity_over_relaxation_time_1e18_per_ohm_m_s": {"300 K": 0.21, "600 K": 2.9, "900 K": 8.2}, "undoped_carriers_of_each_sign_per_cm3": {"300 K": 1.4e+18, "600 K": 2.5e+19, "900 K": 9e+19}, "fermi_level_above_the_conduction_band_bottom_eV": {"300 K": [-0.1, -0.06, 0.01, 0.11], "600 K": [-0.14, -0.13, -0.06, 0.08], "900 K": [-0.16, -0.16, -0.12, 0.05]}, "conductivity_mass_in_electron_masses": {"300 K": [0.8, 0.81, 0.85, 1.3], "600 K": [1.2, 1.2, 1.2, 1.4], "900 K": [1.4, 1.4, 1.4, 1.6]}, "seebeck_mass_in_electron_masses": {"300 K": [2.4, 2.4, 2.5, 2.7], "600 K": [2.7, 2.7, 2.7, 3.0], "900 K": [2.8, 2.8, 2.8, 2.8]}, "highest_power_factor_over_relaxation_time_1e10_W_per_m_K2_s": {"300 K": 18, "600 K": 41, "900 K": 51}, "doping_at_that_power_factor_per_cm3": {"300 K": 2e+20, "600 K": 1e+21, "900 K": 1e+21}, "seebeck_coefficient_at_that_power_factor_microvolt_per_K": {"300 K": -158, "600 K": -145, "900 K": -167}, "gap_of_these_bands_eV": 0.17}, "structure": {"cell": {"a": 6.74}, "sites": [["Ba", "4a", 0.125, 0.125, 0.125], ["Si", "8c", 0.4178, 0.4178, 0.4178]], "relaxed_in": "r²SCAN", "starting_structure": "a calculated one from the Materials Project"}, "ground_state": {"method": "r²SCAN", "program": "dft", "energy_above_hull_meV_per_atom": 21, "magnetic_order": "none"}, "notes_on_the_results": {"notes": ["The undoped crystal's own electrons and holes change the coefficient by 10 μV/K or more up to 10¹⁹ per cm³ at 300 K, up to 10²⁰ at 600 K and up to 10²¹ at 900 K, and the second set's often at heavier doping and lower temperature too. Those values, of which some even have their sign reversed, hang on the gap, and on giving electrons and holes the same relaxation time. r²SCAN usually makes a gap too narrow. HSE06 gives these bands a gap of 0.36 eV.", "The bands have a gap of 0.17 eV, against a gap of 0.18 eV without spin–orbit coupling.", "Within 0.3 eV of their bottom, the conduction bands have minima at a point near k = (0.27, 0, 0) (6 valleys), at a point near k = (0.35, 0.35, 0.35) (8 valleys, 0.20 eV higher) and at M (3 valleys, in one spin–orbit branch, 0.22 eV higher). Here k is in the reciprocal axes of the conventional cell. Valleys with a barrier of under 15 meV between them count as one. Where the coupling parts the spins, a valley that is named for a point may lie beside it.", "The highest power factor is sought among the dopings of 10¹⁷ to 10²¹ per cm³ that give the coefficient the carriers' own sign, and leave the Fermi level within 0.5 eV of the gap. At 600 and 900 K it is still rising at one of those limits.", "The remaining notes are on the crystal's structure and ground state.", "The crystal lies 21 meV per atom above another structure of this formula, one from the Materials Project in space group Pnma.", "In r²SCAN, a gap as narrow as this crystal's is often half the real one, or less."]}, "run_times": {"this_property": ["r²SCAN+SOC single point with band energies, 4 runs (12 atoms, 54 k-points): from 6 s (bands at 14 k-points) to 38 s (bands at 75 k-points) on 16 vCPUs, summing to 87 s.", "BoltzTraP2, band interpolation and Boltzmann transport (12 atoms, 18 bands, 144 irreducible k-points): 5 s on 4 vCPUs (AMD EPYC).", "BoltzTraP2, band interpolation and search for valleys (12 atoms, 18 bands, 144 irreducible k-points): 4 s on 4 vCPUs (AMD EPYC).", "Together these used 24 vCPU-minutes."]}}